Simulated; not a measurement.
{"material": "amorphous In₂O₃ on 4H-SiC", "family": "amorphous insulators on GaN and silicon carbide", "design": {"channel": "4H-SiC", "host": "In", "guest": null, "share": 0.4, "nitrogen": 0}, "what": "one periodic stack of amorphous In₂O₃ and 4H-SiC(0001), with two interfaces", "formula": "In44C120H24O78Si120", "method": "Quenched from the melt with the learned potential PET-MAD, and partly relaxed in r²SCAN with the channel's inner planes held. The barriers use this stack's line-up, HSE06 edges for the channel, and dielectric-dependent PBE0 edges for the vibrating glass. The channel is two mirrored halves, whose backs are capped with hydrogen and face each other across a gap.", "check_against_measurements": {"summary": "Barriers for holes were compared with 18 photoemission values from three groups, mostly of simple oxides on GaN. A change of insulator within one group's values was 0.63 eV off, against 1.03 eV for predicting no change, but among the metal oxides alone it was hardly better than predicting no change. Barriers for electrons failed the same check (1.6 eV off, no better than no change), and oxynitrides, the interface's own dipole and the other properties are unchecked.", "properties": {"barrier for holes": {"bar": "missed, with an error in a change of 0.63 eV, where 0.5 was allowed and predicting no change gives 1.03", "least_change_taken_as_resolved": "0.65 eV"}}, "failed": {"barrier for electrons": "an error in a change of 1.63 eV, against a bar of 0.50 and 1.60 for predicting no change"}}, "caveats": ["The hybrid's gaps of these glasses can miss those of real films by about 2 eV either way. Silica's is 9.9 eV against a measured 8.9 (Afanas'ev and Stesmans, 2000), and MgO's barriers on GaN are 2.3 eV for holes and 0.1 for electrons, against a measured 1.2 and 2.8 (Supardan and colleagues, 2019)."], "caution": "Some of these results are doubtful; see the notes after them.", "quench_ps": 13.8, "barriers_ev": {"electrons": -3.165, "holes": 2.381}, "r2scan_gap_at_one_k_point_ev": 0.122, "largest_force_left_ev_angstrom": 0.08, "structure_from_learned_potential": {"lattice_angstrom": [[9.228, 5.328, 0.0], [-9.228, 5.328, 0.0], [0.0, 0.0, 46.99]], "sites_fractional": [["Si", 0.9996, 0.5025, 0.584], ["Si", 0.1684, 0.8384, 0.5847], ["Si", 0.0007, 0.003, 0.5841], ["Si", 0.1682, 0.3361, 0.5838], ["Si", 0.337, 0.6718, 0.5838], ["Si", 0.3343, 0.1696, 0.5829], ["Si", 0.5045, 0.5043, 0.5841], ["Si", 0.6678, 0.8378, 0.5828], ["Si", 0.5013, 0.004, 0.5843], ["Si", 0.6692, 0.3336, 0.5818], ["Si", 0.8345, 0.6687, 0.5842], ["Si", 0.8352, 0.1691, 0.5831], ["C", 0.1676, 0.6695, 0.5709], ["C", 0.3337, 0.0024, 0.5701], ["C", 0.167, 0.1693, 0.57], ["C", 0.3359, 0.503, 0.5707], ["C", 0.5006, 0.8366, 0.5697], ["C", 0.5019, 0.3365, 0.5699], ["C", 0.6686, 0.6698, 0.5701], ["C", 0.8355, 0.0031, 0.5697], ["C", 0.6684, 0.167, 0.5693], ["C", 0.8354, 0.5027, 0.5696], ["C", 0.0014, 0.8363, 0.5707], ["C", 0.0022, 0.3373, 0.5702], ["Si", 0.1667, 0.6672, 0.5303], ["Si", 0.3331, 0.0, 0.53], ["Si", 0.1664, 0.1669, 0.5299], ["Si", 0.3338, 0.5006, 0.5302], ["Si", 0.4998, 0.8339, 0.5299], ["Si", 0.5002, 0.334, 0.5298], ["Si", 0.6669, 0.667, 0.53], ["Si", 0.8337, 0.0004, 0.5298], ["Si", 0.6667, 0.1661, 0.5296], ["Si", 0.8341, 0.5007, 0.5298], ["Si", 0.0003, 0.8339, 0.5303], ["Si", 0.0003, 0.3342, 0.53], ["C", 0.1667, 0.5, 0.5163], ["C", 0.3333, 0.8333, 0.5163], ["C", 0.1667, 1.0, 0.5163], ["C", 0.3333, 0.3333, 0.5163], ["C", 0.5, 0.6667, 0.5163], ["C", 0.5, 0.1667, 0.5163], ["C", 0.6667, 0.5, 0.5163], ["C", 0.8333, 0.8333, 0.5163], ["C", 0.6667, 1.0, 0.5163], ["C", 0.8333, 0.3333, 0.5163], ["C", 0.0, 0.6667, 0.5163], ["C", 0.0, 0.1667, 0.5163], ["Si", 0.1667, 0.5, 0.476], ["Si", 0.3333, 0.8333, 0.476], ["Si", 0.1667, 1.0, 0.476], ["Si", 0.3333, 0.3333, 0.476], ["Si", 0.5, 0.6667, 0.476], ["Si", 0.5, 0.1667, 0.476], ["Si", 0.6667, 0.5, 0.476], ["Si", 0.8333, 0.8333, 0.476], ["Si", 0.6667, 1.0, 0.476], ["Si", 0.8333, 0.3333, 0.476], ["Si", 0.0, 0.6667, 0.476], ["Si", 0.0, 0.1667, 0.476], ["C", 0.1667, 0.6667, 0.4626], ["C", 0.3333, 0.0, 0.4626], ["C", 0.1667, 0.1667, 0.4626], ["C", 0.3333, 0.5, 0.4626], ["C", 0.5, 0.8333, 0.4626], ["C", 0.5, 0.3333, 0.4626], ["C", 0.6667, 0.6667, 0.4626], ["C", 0.8333, 0.0, 0.4626], ["C", 0.6667, 0.1667, 0.4626], ["C", 0.8333, 0.5, 0.4626], ["C", 0.0, 0.8333, 0.4626], ["C", 0.0, 0.3333, 0.4626], ["Si", 0.1667, 0.6667, 0.4224], ["Si", 0.3333, 0.0, 0.4224], ["Si", 0.1667, 0.1667, 0.4224], ["Si", 0.3333, 0.5, 0.4224], ["Si", 0.5, 0.8333, 0.4224], ["Si", 0.5, 0.3333, 0.4224], ["Si", 0.6667, 0.6667, 0.4224], ["Si", 0.8333, 0.0, 0.4224], ["Si", 0.6667, 0.1667, 0.4224], ["Si", 0.8333, 0.5, 0.4224], ["Si", 0.0, 0.8333, 0.4224], ["Si", 0.0, 0.3333, 0.4224], ["C", 1.0, 0.5, 0.4092], ["C", 0.1667, 0.8333, 0.4092], ["C", 0.0, 0.0, 0.4092], ["C", 0.1667, 0.3333, 0.4092], ["C", 0.3333, 0.6667, 0.4092], ["C", 0.3333, 0.1667, 0.4092], ["C", 0.5, 0.5, 0.4092], ["C", 0.6667, 0.8333, 0.4092], ["C", 0.5, 1.0, 0.4092], ["C", 0.6667, 0.3333, 0.4092], ["C", 0.8333, 0.6667, 0.4092], ["C", 0.8333, 0.1667, 0.4092], ["Si", 1.0, 0.5, 0.3689], ["Si", 0.1667, 0.8333, 0.3689], ["Si", 0.0, 0.0, 0.3689], ["Si", 0.1667, 0.3333, 0.3689], ["Si", 0.3333, 0.6667, 0.3689], ["Si", 0.3333, 0.1667, 0.3689], ["Si", 0.5, 0.5, 0.3689], ["Si", 0.6667, 0.8333, 0.3689], ["Si", 0.5, 1.0, 0.3689], ["Si", 0.6667, 0.3333, 0.3689], ["Si", 0.8333, 0.6667, 0.3689], ["Si", 0.8333, 0.1667, 0.3689], ["C", 0.1667, 0.6667, 0.3554], ["C", 0.3333, 0.0, 0.3554], ["C", 0.1667, 0.1667, 0.3554], ["C", 0.3333, 0.5, 0.3554], ["C", 0.5, 0.8333, 0.3554], ["C", 0.5, 0.3333, 0.3554], ["C", 0.6667, 0.6667, 0.3554], ["C", 0.8333, 0.0, 0.3554], ["C", 0.6667, 0.1667, 0.3554], ["C", 0.8333, 0.5, 0.3554], ["C", 0.0, 0.8333, 0.3554], ["C", 0.0, 0.3333, 0.3554], ["H", 0.1667, 0.6667, 0.3327], ["H", 0.3333, 0.0, 0.3327], ["H", 0.1667, 0.1667, 0.3327], ["H", 0.3333, 0.5, 0.3327], ["H", 0.5, 0.8333, 0.3327], ["H", 0.5, 0.3333, 0.3327], ["H", 0.6667, 0.6667, 0.3327], ["H", 0.8333, 0.0, 0.3327], ["H", 0.6667, 0.1667, 0.3327], ["H", 0.8333, 0.5, 0.3327], ["H", 0.0, 0.8333, 0.3327], ["H", 0.0, 0.3333, 0.3327], ["Si", 0.9996, 0.5064, 0.9995], ["Si", 0.1673, 0.8365, 0.9995], ["Si", 0.9996, 0.0053, 0.0012], ["Si", 0.1666, 0.3362, 0.9995], ["Si", 0.3321, 0.6691, 0.9974], ["Si", 0.3362, 0.1725, 0.0005], ["Si", 0.5008, 0.5014, 0.9978], ["Si", 0.6621, 0.8353, 0.9993], ["Si", 0.4963, 0.0015, 0.0001], ["Si", 0.668, 0.3347, 0.0005], ["Si", 0.8317, 0.6726, 0.9988], ["Si", 0.8308, 0.1675, 0.9999], ["C", 0.1676, 0.6701, 0.013], ["C", 0.3319, 0.0031, 0.0139], ["C", 0.1671, 0.1709, 0.0138], ["C", 0.3347, 0.5027, 0.0117], ["C", 0.4967, 0.8344, 0.013], ["C", 0.5027, 0.3384, 0.0134], ["C", 0.664, 0.6683, 0.0126], ["C", 0.8309, 0.0013, 0.0135], ["C", 0.6651, 0.1672, 0.0136], ["C", 0.8325, 0.5053, 0.013], ["C", 0.9994, 0.8361, 0.013], ["C", 0.9992, 0.336, 0.0128], ["Si", 0.1673, 0.6674, 0.053], ["Si", 0.333, 0.0003, 0.0535], ["Si", 0.1668, 0.1675, 0.0536], ["Si", 0.334, 0.5008, 0.0526], ["Si", 0.499, 0.8331, 0.053], ["Si", 0.5006, 0.3347, 0.0533], ["Si", 0.6658, 0.6665, 0.0529], ["Si", 0.8326, 0.0001, 0.0534], ["Si", 0.6663, 0.1665, 0.0535], ["Si", 0.8332, 0.5013, 0.0532], ["Si", 0.9998, 0.8333, 0.0532], ["Si", 1.0, 0.3338, 0.0531], ["C", 0.1667, 0.5, 0.0669], ["C", 0.3333, 0.8333, 0.0669], ["C", 0.1667, 1.0, 0.0669], ["C", 0.3333, 0.3333, 0.0669], ["C", 0.5, 0.6667, 0.0669], ["C", 0.5, 0.1667, 0.0669], ["C", 0.6667, 0.5, 0.0669], ["C", 0.8333, 0.8333, 0.0669], ["C", 0.6667, 1.0, 0.0669], ["C", 0.8333, 0.3333, 0.0669], ["C", 0.0, 0.6667, 0.0669], ["C", 0.0, 0.1667, 0.0669], ["Si", 0.1667, 0.5, 0.1072], ["Si", 0.3333, 0.8333, 0.1072], ["Si", 0.1667, 1.0, 0.1072], ["Si", 0.3333, 0.3333, 0.1072], ["Si", 0.5, 0.6667, 0.1072], ["Si", 0.5, 0.1667, 0.1072], ["Si", 0.6667, 0.5, 0.1072], ["Si", 0.8333, 0.8333, 0.1072], ["Si", 0.6667, 1.0, 0.1072], ["Si", 0.8333, 0.3333, 0.1072], ["Si", 0.0, 0.6667, 0.1072], ["Si", 0.0, 0.1667, 0.1072], ["C", 0.1667, 0.6667, 0.1206], ["C", 0.3333, 0.0, 0.1206], ["C", 0.1667, 0.1667, 0.1206], ["C", 0.3333, 0.5, 0.1206], ["C", 0.5, 0.8333, 0.1206], ["C", 0.5, 0.3333, 0.1206], ["C", 0.6667, 0.6667, 0.1206], ["C", 0.8333, 0.0, 0.1206], ["C", 0.6667, 0.1667, 0.1206], ["C", 0.8333, 0.5, 0.1206], ["C", 0.0, 0.8333, 0.1206], ["C", 0.0, 0.3333, 0.1206], ["Si", 0.1667, 0.6667, 0.1608], ["Si", 0.3333, 0.0, 0.1608], ["Si", 0.1667, 0.1667, 0.1608], ["Si", 0.3333, 0.5, 0.1608], ["Si", 0.5, 0.8333, 0.1608], ["Si", 0.5, 0.3333, 0.1608], ["Si", 0.6667, 0.6667, 0.1608], ["Si", 0.8333, 0.0, 0.1608], ["Si", 0.6667, 0.1667, 0.1608], ["Si", 0.8333, 0.5, 0.1608], ["Si", 0.0, 0.8333, 0.1608], ["Si", 0.0, 0.3333, 0.1608], ["C", 1.0, 0.5, 0.174], ["C", 0.1667, 0.8333, 0.174], ["C", 0.0, 0.0, 0.174], ["C", 0.1667, 0.3333, 0.174], ["C", 0.3333, 0.6667, 0.174], ["C", 0.3333, 0.1667, 0.174], ["C", 0.5, 0.5, 0.174], ["C", 0.6667, 0.8333, 0.174], ["C", 0.5, 1.0, 0.174], ["C", 0.6667, 0.3333, 0.174], ["C", 0.8333, 0.6667, 0.174], ["C", 0.8333, 0.1667, 0.174], ["Si", 1.0, 0.5, 0.2143], ["Si", 0.1667, 0.8333, 0.2143], ["Si", 0.0, 0.0, 0.2143], ["Si", 0.1667, 0.3333, 0.2143], ["Si", 0.3333, 0.6667, 0.2143], ["Si", 0.3333, 0.1667, 0.2143], ["Si", 0.5, 0.5, 0.2143], ["Si", 0.6667, 0.8333, 0.2143], ["Si", 0.5, 1.0, 0.2143], ["Si", 0.6667, 0.3333, 0.2143], ["Si", 0.8333, 0.6667, 0.2143], ["Si", 0.8333, 0.1667, 0.2143], ["C", 0.1667, 0.6667, 0.2278], ["C", 0.3333, 0.0, 0.2278], ["C", 0.1667, 0.1667, 0.2278], ["C", 0.3333, 0.5, 0.2278], ["C", 0.5, 0.8333, 0.2278], ["C", 0.5, 0.3333, 0.2278], ["C", 0.6667, 0.6667, 0.2278], ["C", 0.8333, 0.0, 0.2278], ["C", 0.6667, 0.1667, 0.2278], ["C", 0.8333, 0.5, 0.2278], ["C", 0.0, 0.8333, 0.2278], ["C", 0.0, 0.3333, 0.2278], ["H", 0.1667, 0.6667, 0.2505], ["H", 0.3333, 0.0, 0.2505], ["H", 0.1667, 0.1667, 0.2505], ["H", 0.3333, 0.5, 0.2505], ["H", 0.5, 0.8333, 0.2505], ["H", 0.5, 0.3333, 0.2505], ["H", 0.6667, 0.6667, 0.2505], ["H", 0.8333, 0.0, 0.2505], ["H", 0.6667, 0.1667, 0.2505], ["H", 0.8333, 0.5, 0.2505], ["H", 0.0, 0.8333, 0.2505], ["H", 0.0, 0.3333, 0.2505], ["O", 0.8019, 0.0927, 0.804], ["In", 0.254, 0.5157, 0.8032], ["In", 0.8219, 0.8768, 0.9397], ["In", 0.5931, 0.878, 0.8086], ["O", 0.6741, 0.8008, 0.8518], ["O", 0.2395, 0.0402, 0.7463], ["O", 0.6931, 0.2799, 0.8492], ["O", 0.2468, 0.3243, 0.7988], ["In", 0.9882, 0.6918, 0.6466], ["In", 0.1976, 0.5365, 0.8805], ["O", 0.348, 0.2497, 0.672], ["O", 0.0226, 0.1084, 0.8514], ["O", 0.5193, 0.9633, 0.9105], ["O", 0.0009, 0.0124, 0.619], ["O", 0.8999, 0.4101, 0.7253], ["In", 0.794, 0.405, 0.8844], ["O", 0.9961, 0.5138, 0.9653], ["O", 0.4317, 0.6874, 0.7847], ["In", 0.8618, 0.2891, 0.8225], ["O", 0.3787, 0.9874, 0.6874], ["In", 0.9904, 0.3526, 0.9424], ["O", 0.0398, 0.4746, 0.799], ["In", 0.5064, 0.5691, 0.8569], ["O", 0.0013, 0.0127, 0.9664], ["O", 0.4882, 0.0021, 0.9655], ["O", 0.8412, 0.1729, 0.6179], ["In", 0.5508, 0.6884, 0.649], ["O", 0.9824, 0.7759, 0.8523], ["O", 0.5196, 0.9451, 0.8424], ["O", 0.9951, 0.5005, 0.6198], ["O", 0.7116, 0.4912, 0.7529], ["O", 0.5703, 0.2078, 0.7231], ["O", 0.2857, 0.6194, 0.726], ["In", 0.1846, 0.5094, 0.6459], ["O", 0.1032, 0.7014, 0.7466], ["In", 0.0864, 0.5961, 0.7056], ["O", 0.3435, 0.677, 0.6189], ["In", 0.9109, 0.4977, 0.7655], ["In", 0.3597, 0.8722, 0.6483], ["O", 0.8818, 0.8434, 0.7457], ["In", 0.6429, 0.1483, 0.9369], ["O", 0.2449, 0.2083, 0.9115], ["In", 0.2094, 0.2098, 0.7614], ["O", 0.6692, 0.8464, 0.6172], ["O", 0.4252, 0.1806, 0.7987], ["O", 0.7676, 0.8089, 0.6653], ["In", 0.819, 0.7779, 0.7045], ["O", 0.8328, 0.6638, 0.6186], ["In", 0.3983, 0.5181, 0.7106], ["O", 0.69, 0.3828, 0.6689], ["O", 0.8261, 0.1687, 0.965], ["O", 0.3298, 0.6673, 0.9628], ["In", 0.3907, 0.1631, 0.8882], ["O", 0.6077, 0.5512, 0.8174], ["O", 0.6556, 0.8385, 0.9649], ["In", 0.072, 0.8612, 0.7681], ["In", 0.3263, 0.4161, 0.9318], ["In", 0.8979, 0.8982, 0.8321], ["O", 0.8264, 0.2801, 0.9126], ["In", 0.5676, 0.1837, 0.766], ["O", 0.8265, 0.5916, 0.9044], ["In", 0.1809, 0.0282, 0.9428], ["O", 0.3343, 0.1794, 0.6176], ["O", 0.3416, 0.187, 0.9664], ["O", 0.8077, 0.0075, 0.9062], ["O", 0.3594, 0.3305, 0.7308], ["O", 0.7396, 0.0373, 0.7289], ["In", 0.5822, 0.3507, 0.8233], ["In", 0.5794, 0.012, 0.6997], ["In", 0.1679, 0.1727, 0.6456], ["O", 0.7565, 0.8406, 0.7944], ["O", 0.1705, 0.6894, 0.6653], ["In", 0.3535, 0.1455, 0.7085], ["O", 0.737, 0.3307, 0.7921], ["In", 0.3308, 0.8249, 0.9357], ["O", 0.5147, 0.5085, 0.6192], ["O", 0.6736, 0.3291, 0.9657], ["O", 0.1741, 0.8458, 0.9648], ["In", 0.0472, 0.7747, 0.8949], ["O", 0.7586, 0.137, 0.6735], ["O", 0.6174, 0.5863, 0.7065], ["O", 0.5006, 0.0114, 0.6183], ["O", 0.4245, 0.3366, 0.8551], ["O", 0.5052, 0.4952, 0.9617], ["O", 0.3193, 0.5789, 0.844], ["In", 0.7112, 0.6438, 0.7782], ["O", 0.1678, 0.3374, 0.619], ["In", 0.9312, 0.2203, 0.7058], ["O", 0.5148, 0.8406, 0.6707], ["In", 0.5163, 0.338, 0.6425], ["O", 0.9964, 0.9217, 0.9132], ["In", 0.3751, 0.9829, 0.8201], ["O", 0.3611, 0.5216, 0.6677], ["O", 0.2138, 0.7982, 0.8007], ["In", 0.0362, 0.6525, 0.8262], ["In", 0.6255, 0.9257, 0.8795], ["O", 0.4906, 0.9663, 0.7777], ["O", 0.1662, 0.6738, 0.9057], ["O", 0.6702, 0.327, 0.6161], ["O", 0.069, 0.0134, 0.7979], ["In", 0.6871, 0.4917, 0.9394], ["In", 0.8544, 0.0229, 0.7643], ["O", 0.2816, 0.0428, 0.8518], ["In", 0.7102, 0.4422, 0.7102], ["O", 0.823, 0.6819, 0.9636], ["In", 0.8231, 0.0073, 0.647], ["O", 0.4143, 0.5683, 0.898], ["O", 0.9241, 0.6607, 0.6908], ["O", 0.0256, 0.2043, 0.7454], ["O", 0.1638, 0.3396, 0.9642], ["O", 0.1695, 0.8412, 0.6198], ["O", 0.9901, 0.4794, 0.8557], ["O", 0.5811, 0.3004, 0.9101], ["O", 0.2661, 0.9585, 0.9104], ["O", 0.1136, 0.3557, 0.9071], ["In", 0.2228, 0.1766, 0.8299], ["O", 0.9154, 0.6704, 0.7925], ["In", 0.3202, 0.7668, 0.7598], ["In", 0.8192, 0.3173, 0.6466], ["In", 0.0272, 0.1301, 0.895], ["O", 0.0142, 0.4015, 0.6755], ["O", 0.0069, 0.1124, 0.6762]]}, "structure_after_r2scan": {"lattice_angstrom": [[9.228, 5.328, 0.0], [-9.228, 5.328, 0.0], [0.0, 0.0, 46.99]], "sites_fractional": [["Si", 0.9984, 0.4997, 0.5832], ["Si", 0.1679, 0.836, 0.5839], ["Si", 0.0007, 0.0005, 0.5838], ["Si", 0.1677, 0.3337, 0.5831], ["Si", 0.3368, 0.6701, 0.5831], ["Si", 0.335, 0.1678, 0.5831], ["Si", 0.5039, 0.5018, 0.5841], ["Si", 0.6676, 0.8355, 0.5828], ["Si", 0.5019, 0.0031, 0.5841], ["Si", 0.6698, 0.3337, 0.5821], ["Si", 0.8338, 0.6675, 0.5841], ["Si", 0.8345, 0.1656, 0.5831], ["C", 0.1671, 0.6674, 0.5708], ["C", 0.334, 0.001, 0.5702], ["C", 0.1676, 0.1672, 0.5702], ["C", 0.3356, 0.5012, 0.5707], ["C", 0.5012, 0.8357, 0.5698], ["C", 0.5019, 0.3346, 0.5702], ["C", 0.6677, 0.6678, 0.5703], ["C", 0.8353, 0.0006, 0.5699], ["C", 0.669, 0.167, 0.5697], ["C", 0.8349, 0.5019, 0.5697], ["C", 0.0009, 0.8343, 0.5705], ["C", 0.001, 0.3344, 0.5703], ["Si", 0.1665, 0.6668, 0.53], ["Si", 0.3332, 0.9999, 0.5299], ["Si", 0.1666, 0.1664, 0.5298], ["Si", 0.334, 0.5003, 0.53], ["Si", 0.5001, 0.8338, 0.5298], ["Si", 0.5002, 0.3337, 0.5298], ["Si", 0.6667, 0.6666, 0.5299], ["Si", 0.8336, 1.0, 0.5297], ["Si", 0.6669, 0.1663, 0.5297], ["Si", 0.8338, 0.5005, 0.5296], ["Si", 0.0001, 0.8335, 0.5301], ["Si", 1.0, 0.3336, 0.5298], ["C", 0.1667, 0.5, 0.5163], ["C", 0.3333, 0.8333, 0.5163], ["C", 0.1667, 1.0, 0.5163], ["C", 0.3333, 0.3333, 0.5163], ["C", 0.5, 0.6667, 0.5163], ["C", 0.5, 0.1667, 0.5163], ["C", 0.6667, 0.5, 0.5163], ["C", 0.8333, 0.8333, 0.5163], ["C", 0.6667, 1.0, 0.5163], ["C", 0.8333, 0.3333, 0.5163], ["C", 0.0, 0.6667, 0.5163], ["C", 0.0, 0.1667, 0.5163], ["Si", 0.1667, 0.5, 0.476], ["Si", 0.3333, 0.8333, 0.476], ["Si", 0.1667, 1.0, 0.476], ["Si", 0.3333, 0.3333, 0.476], ["Si", 0.5, 0.6667, 0.476], ["Si", 0.5, 0.1667, 0.476], ["Si", 0.6667, 0.5, 0.476], ["Si", 0.8333, 0.8333, 0.476], ["Si", 0.6667, 1.0, 0.476], ["Si", 0.8333, 0.3333, 0.476], ["Si", 0.0, 0.6667, 0.476], ["Si", 0.0, 0.1667, 0.476], ["C", 0.1667, 0.6667, 0.4626], ["C", 0.3333, 0.0, 0.4626], ["C", 0.1667, 0.1667, 0.4626], ["C", 0.3333, 0.5, 0.4626], ["C", 0.5, 0.8333, 0.4626], ["C", 0.5, 0.3333, 0.4626], ["C", 0.6667, 0.6667, 0.4626], ["C", 0.8333, 0.0, 0.4626], ["C", 0.6667, 0.1667, 0.4626], ["C", 0.8333, 0.5, 0.4626], ["C", 0.0, 0.8333, 0.4626], ["C", 0.0, 0.3333, 0.4626], ["Si", 0.1667, 0.6667, 0.4224], ["Si", 0.3333, 0.0, 0.4224], ["Si", 0.1667, 0.1667, 0.4224], ["Si", 0.3333, 0.5, 0.4224], ["Si", 0.5, 0.8333, 0.4224], ["Si", 0.5, 0.3333, 0.4224], ["Si", 0.6667, 0.6667, 0.4224], ["Si", 0.8333, 0.0, 0.4224], ["Si", 0.6667, 0.1667, 0.4224], ["Si", 0.8333, 0.5, 0.4224], ["Si", 0.0, 0.8333, 0.4224], ["Si", 0.0, 0.3333, 0.4224], ["C", 1.0, 0.5, 0.4092], ["C", 0.1667, 0.8333, 0.4092], ["C", 0.0, 0.0, 0.4092], ["C", 0.1667, 0.3333, 0.4092], ["C", 0.3333, 0.6667, 0.4092], ["C", 0.3333, 0.1667, 0.4092], ["C", 0.5, 0.5, 0.4092], ["C", 0.6667, 0.8333, 0.4092], ["C", 0.5, 1.0, 0.4092], ["C", 0.6667, 0.3333, 0.4092], ["C", 0.8333, 0.6667, 0.4092], ["C", 0.8333, 0.1667, 0.4092], ["Si", 1.0, 0.5, 0.3689], ["Si", 0.1667, 0.8333, 0.3689], ["Si", 0.0, 0.0, 0.3689], ["Si", 0.1667, 0.3333, 0.3689], ["Si", 0.3333, 0.6667, 0.3689], ["Si", 0.3333, 0.1667, 0.3689], ["Si", 0.5, 0.5, 0.3689], ["Si", 0.6667, 0.8333, 0.3689], ["Si", 0.5, 1.0, 0.3689], ["Si", 0.6667, 0.3333, 0.3689], ["Si", 0.8333, 0.6667, 0.3689], ["Si", 0.8333, 0.1667, 0.3689], ["C", 0.1667, 0.6667, 0.3554], ["C", 0.3333, 0.0, 0.3554], ["C", 0.1667, 0.1667, 0.3554], ["C", 0.3333, 0.5, 0.3554], ["C", 0.5, 0.8333, 0.3554], ["C", 0.5, 0.3333, 0.3554], ["C", 0.6667, 0.6667, 0.3554], ["C", 0.8333, 0.0, 0.3554], ["C", 0.6667, 0.1667, 0.3554], ["C", 0.8333, 0.5, 0.3554], ["C", 0.0, 0.8333, 0.3554], ["C", 0.0, 0.3333, 0.3554], ["H", 0.1667, 0.6667, 0.3327], ["H", 0.3333, 0.0, 0.3327], ["H", 0.1667, 0.1667, 0.3327], ["H", 0.3333, 0.5, 0.3327], ["H", 0.5, 0.8333, 0.3327], ["H", 0.5, 0.3333, 0.3327], ["H", 0.6667, 0.6667, 0.3327], ["H", 0.8333, 0.0, 0.3327], ["H", 0.6667, 0.1667, 0.3327], ["H", 0.8333, 0.5, 0.3327], ["H", 0.0, 0.8333, 0.3327], ["H", 0.0, 0.3333, 0.3327], ["Si", 0.9979, 0.5008, 0.9992], ["Si", 0.1657, 0.8301, 0.0001], ["Si", 0.9987, 0.0008, 0.001], ["Si", 0.1658, 0.3325, 0.0], ["Si", 0.3313, 0.6638, 0.9983], ["Si", 0.3332, 0.1688, 1.0], ["Si", 0.5013, 0.4973, 0.9981], ["Si", 0.6611, 0.8316, 0.9996], ["Si", 0.4945, 0.9965, 0.0002], ["Si", 0.666, 0.3279, 0.0005], ["Si", 0.8307, 0.6673, 0.9992], ["Si", 0.8302, 0.1626, 0.0003], ["C", 0.1657, 0.6644, 0.0131], ["C", 0.3304, 1.0, 0.0133], ["C", 0.1657, 0.1668, 0.0136], ["C", 0.3347, 0.4984, 0.012], ["C", 0.4957, 0.8308, 0.0132], ["C", 0.501, 0.3329, 0.013], ["C", 0.6639, 0.6651, 0.0125], ["C", 0.8306, 0.9972, 0.0135], ["C", 0.6639, 0.1621, 0.0136], ["C", 0.8308, 0.5, 0.0127], ["C", 0.9985, 0.832, 0.0128], ["C", 0.9982, 0.3323, 0.0127], ["Si", 0.1668, 0.6663, 0.0532], ["Si", 0.3328, 0.0001, 0.0534], ["Si", 0.1665, 0.1667, 0.0536], ["Si", 0.3342, 0.5001, 0.0529], ["Si", 0.499, 0.8327, 0.0533], ["Si", 0.5002, 0.3336, 0.0533], ["Si", 0.6657, 0.6659, 0.0531], ["Si", 0.8327, 0.9995, 0.0535], ["Si", 0.666, 0.1656, 0.0536], ["Si", 0.833, 0.5004, 0.0532], ["Si", 0.9996, 0.8327, 0.0533], ["Si", 0.9999, 0.3333, 0.0532], ["C", 0.1667, 0.5, 0.0669], ["C", 0.3333, 0.8333, 0.0669], ["C", 0.1667, 1.0, 0.0669], ["C", 0.3333, 0.3333, 0.0669], ["C", 0.5, 0.6667, 0.0669], ["C", 0.5, 0.1667, 0.0669], ["C", 0.6667, 0.5, 0.0669], ["C", 0.8333, 0.8333, 0.0669], ["C", 0.6667, 1.0, 0.0669], ["C", 0.8333, 0.3333, 0.0669], ["C", 0.0, 0.6667, 0.0669], ["C", 0.0, 0.1667, 0.0669], ["Si", 0.1667, 0.5, 0.1072], ["Si", 0.3333, 0.8333, 0.1072], ["Si", 0.1667, 1.0, 0.1072], ["Si", 0.3333, 0.3333, 0.1072], ["Si", 0.5, 0.6667, 0.1072], ["Si", 0.5, 0.1667, 0.1072], ["Si", 0.6667, 0.5, 0.1072], ["Si", 0.8333, 0.8333, 0.1072], ["Si", 0.6667, 1.0, 0.1072], ["Si", 0.8333, 0.3333, 0.1072], ["Si", 0.0, 0.6667, 0.1072], ["Si", 0.0, 0.1667, 0.1072], ["C", 0.1667, 0.6667, 0.1206], ["C", 0.3333, 0.0, 0.1206], ["C", 0.1667, 0.1667, 0.1206], ["C", 0.3333, 0.5, 0.1206], ["C", 0.5, 0.8333, 0.1206], ["C", 0.5, 0.3333, 0.1206], ["C", 0.6667, 0.6667, 0.1206], ["C", 0.8333, 0.0, 0.1206], ["C", 0.6667, 0.1667, 0.1206], ["C", 0.8333, 0.5, 0.1206], ["C", 0.0, 0.8333, 0.1206], ["C", 0.0, 0.3333, 0.1206], ["Si", 0.1667, 0.6667, 0.1608], ["Si", 0.3333, 0.0, 0.1608], ["Si", 0.1667, 0.1667, 0.1608], ["Si", 0.3333, 0.5, 0.1608], ["Si", 0.5, 0.8333, 0.1608], ["Si", 0.5, 0.3333, 0.1608], ["Si", 0.6667, 0.6667, 0.1608], ["Si", 0.8333, 0.0, 0.1608], ["Si", 0.6667, 0.1667, 0.1608], ["Si", 0.8333, 0.5, 0.1608], ["Si", 0.0, 0.8333, 0.1608], ["Si", 0.0, 0.3333, 0.1608], ["C", 1.0, 0.5, 0.174], ["C", 0.1667, 0.8333, 0.174], ["C", 0.0, 0.0, 0.174], ["C", 0.1667, 0.3333, 0.174], ["C", 0.3333, 0.6667, 0.174], ["C", 0.3333, 0.1667, 0.174], ["C", 0.5, 0.5, 0.174], ["C", 0.6667, 0.8333, 0.174], ["C", 0.5, 1.0, 0.174], ["C", 0.6667, 0.3333, 0.174], ["C", 0.8333, 0.6667, 0.174], ["C", 0.8333, 0.1667, 0.174], ["Si", 1.0, 0.5, 0.2143], ["Si", 0.1667, 0.8333, 0.2143], ["Si", 0.0, 0.0, 0.2143], ["Si", 0.1667, 0.3333, 0.2143], ["Si", 0.3333, 0.6667, 0.2143], ["Si", 0.3333, 0.1667, 0.2143], ["Si", 0.5, 0.5, 0.2143], ["Si", 0.6667, 0.8333, 0.2143], ["Si", 0.5, 1.0, 0.2143], ["Si", 0.6667, 0.3333, 0.2143], ["Si", 0.8333, 0.6667, 0.2143], ["Si", 0.8333, 0.1667, 0.2143], ["C", 0.1667, 0.6667, 0.2278], ["C", 0.3333, 0.0, 0.2278], ["C", 0.1667, 0.1667, 0.2278], ["C", 0.3333, 0.5, 0.2278], ["C", 0.5, 0.8333, 0.2278], ["C", 0.5, 0.3333, 0.2278], ["C", 0.6667, 0.6667, 0.2278], ["C", 0.8333, 0.0, 0.2278], ["C", 0.6667, 0.1667, 0.2278], ["C", 0.8333, 0.5, 0.2278], ["C", 0.0, 0.8333, 0.2278], ["C", 0.0, 0.3333, 0.2278], ["H", 0.1667, 0.6667, 0.2505], ["H", 0.3333, 0.0, 0.2505], ["H", 0.1667, 0.1667, 0.2505], ["H", 0.3333, 0.5, 0.2505], ["H", 0.5, 0.8333, 0.2505], ["H", 0.5, 0.3333, 0.2505], ["H", 0.6667, 0.6667, 0.2505], ["H", 0.8333, 0.0, 0.2505], ["H", 0.6667, 0.1667, 0.2505], ["H", 0.8333, 0.5, 0.2505], ["H", 0.0, 0.8333, 0.2505], ["H", 0.0, 0.3333, 0.2505], ["O", 0.7466, 0.0535, 0.7975], ["In", 0.2356, 0.4753, 0.806], ["In", 0.8179, 0.8575, 0.9411], ["In", 0.5666, 0.811, 0.8103], ["O", 0.6603, 0.7523, 0.8529], ["O", 0.1917, 0.0012, 0.7421], ["O", 0.6812, 0.2389, 0.848], ["O", 0.2227, 0.2774, 0.8], ["In", 0.9877, 0.678, 0.6445], ["In", 0.1981, 0.4988, 0.8826], ["O", 0.3447, 0.257, 0.6745], ["O", 0.006, 0.0616, 0.8506], ["O", 0.5156, 0.9404, 0.9102], ["O", 0.0023, 0.0072, 0.6191], ["O", 0.8909, 0.3767, 0.7245], ["In", 0.7799, 0.3673, 0.8835], ["O", 0.9907, 0.5022, 0.9647], ["O", 0.4259, 0.6209, 0.7843], ["In", 0.841, 0.2458, 0.8204], ["O", 0.3686, 0.9866, 0.6841], ["In", 0.992, 0.3411, 0.9426], ["O", 0.0179, 0.4154, 0.7972], ["In", 0.4989, 0.5167, 0.859], ["O", 0.9999, 0.0043, 0.9658], ["O", 0.4827, 0.9928, 0.9653], ["O", 0.8389, 0.1616, 0.6183], ["In", 0.54, 0.6841, 0.6481], ["O", 0.9706, 0.7299, 0.8536], ["O", 0.5091, 0.8988, 0.843], ["O", 0.9917, 0.4948, 0.6193], ["O", 0.7456, 0.5133, 0.7479], ["O", 0.5457, 0.1738, 0.7271], ["O", 0.2602, 0.5636, 0.7243], ["In", 0.1771, 0.5036, 0.6436], ["O", 0.0981, 0.6701, 0.7472], ["In", 0.0751, 0.5727, 0.7041], ["O", 0.3424, 0.6752, 0.6184], ["In", 0.9053, 0.466, 0.765], ["In", 0.3522, 0.8667, 0.6463], ["O", 0.8532, 0.8129, 0.7438], ["In", 0.6441, 0.1281, 0.9374], ["O", 0.2379, 0.1702, 0.9095], ["In", 0.1777, 0.1694, 0.7618], ["O", 0.67, 0.8415, 0.6175], ["O", 0.4156, 0.1145, 0.7973], ["O", 0.7475, 0.7965, 0.669], ["In", 0.7895, 0.717, 0.7041], ["O", 0.8315, 0.665, 0.6187], ["In", 0.3728, 0.4592, 0.7056], ["O", 0.657, 0.3138, 0.6712], ["O", 0.8265, 0.1594, 0.9652], ["O", 0.3289, 0.6563, 0.9638], ["In", 0.3837, 0.1195, 0.8875], ["O", 0.6049, 0.5031, 0.8194], ["O", 0.6531, 0.8333, 0.9651], ["In", 0.0405, 0.8213, 0.7641], ["In", 0.3243, 0.3653, 0.9344], ["In", 0.8869, 0.8474, 0.8332], ["O", 0.8251, 0.2578, 0.9128], ["In", 0.5861, 0.1046, 0.7666], ["O", 0.8197, 0.5581, 0.9038], ["In", 0.1739, 0.003, 0.943], ["O", 0.3369, 0.1765, 0.6183], ["O", 0.3308, 0.1813, 0.9651], ["O", 0.7989, 0.9754, 0.9052], ["O", 0.3371, 0.2982, 0.7335], ["O", 0.6684, 0.0029, 0.7365], ["In", 0.5587, 0.2915, 0.8208], ["In", 0.5662, 0.0053, 0.6978], ["In", 0.1723, 0.172, 0.6445], ["O", 0.7485, 0.8048, 0.7957], ["O", 0.1667, 0.6805, 0.6652], ["In", 0.3374, 0.125, 0.7094], ["O", 0.7217, 0.3019, 0.7891], ["In", 0.3296, 0.8056, 0.9366], ["O", 0.5122, 0.5034, 0.6196], ["O", 0.6684, 0.3137, 0.9655], ["O", 0.1707, 0.8303, 0.9652], ["In", 0.0398, 0.7397, 0.8965], ["O", 0.7623, 0.1156, 0.6759], ["O", 0.5924, 0.5246, 0.7011], ["O", 0.5033, 0.0119, 0.6184], ["O", 0.4093, 0.284, 0.8537], ["O", 0.5092, 0.4861, 0.9619], ["O", 0.3147, 0.5274, 0.846], ["In", 0.6959, 0.6005, 0.781], ["O", 0.1654, 0.3322, 0.6185], ["In", 0.9406, 0.2128, 0.7041], ["O", 0.4987, 0.831, 0.6704], ["In", 0.515, 0.3339, 0.6435], ["O", 0.987, 0.8886, 0.9136], ["In", 0.3514, 0.9188, 0.8201], ["O", 0.35, 0.5157, 0.6658], ["O", 0.2169, 0.7014, 0.8079], ["In", 0.0178, 0.6019, 0.8276], ["In", 0.6146, 0.8863, 0.8801], ["O", 0.4529, 0.8893, 0.7802], ["O", 0.1645, 0.6409, 0.9055], ["O", 0.6746, 0.3338, 0.6169], ["O", 0.0592, 0.9628, 0.7984], ["In", 0.6906, 0.4781, 0.9402], ["In", 0.8153, 0.9763, 0.7617], ["O", 0.2666, 0.9906, 0.8516], ["In", 0.6899, 0.3905, 0.7114], ["O", 0.8221, 0.6722, 0.9635], ["In", 0.8286, 0.9919, 0.647], ["O", 0.4106, 0.5182, 0.8995], ["O", 0.9104, 0.6253, 0.6883], ["O", 0.9918, 0.1587, 0.7441], ["O", 0.1636, 0.3326, 0.9647], ["O", 0.1679, 0.8367, 0.6193], ["O", 0.9773, 0.4302, 0.8554], ["O", 0.5723, 0.2692, 0.9087], ["O", 0.2554, 0.9231, 0.9108], ["O", 0.1046, 0.3162, 0.9077], ["In", 0.2082, 0.125, 0.8295], ["O", 0.9121, 0.6396, 0.7933], ["In", 0.3071, 0.6996, 0.7594], ["In", 0.8081, 0.2948, 0.6463], ["In", 0.0184, 0.096, 0.8945], ["O", 0.0077, 0.3877, 0.6737], ["O", 0.0143, 0.1062, 0.6756]]}, "definitions": "The barrier for holes is the channel's valence edge less the insulator's, and that for electrons is the insulator's conduction edge less the channel's. By our own rule, the glass's valence edge passes over one filled level for every 20 anions, which in oxides usually puts it 0.2 to 0.7 eV under the highest, and with nitrogen can put it further. Its conduction edge passes over up to as many empty levels that are spread over fewer than ten atoms.", "notes_on_the_results": {"known_limit": "Against 12 measured cases on GaN and SiC, ten of this method's conduction edges were within about 0.8 eV, as often high as low. MgO's was about 3 eV too low, and that of an oxide of Al and Ti 1.5 eV too high. So a change in the barrier for electrons between insulators was no better than predicting none. "}, "run_times": ["r²SCAN and HSE06 on the channel's crystal (8 atoms): 8 s on 16 vCPUs (Intel Xeon).", "melt, quench and vibrations of the glass with PET-MAD, 6 runs (115 atoms): 1,498 to 3,510 s each on 4 vCPUs (AMD EPYC, Intel Xeon).", "r²SCAN relaxation of the glass in the DFT code, 6 runs (115 atoms): 99 to 531 s each on 16 vCPUs (AMD EPYC, Intel Xeon).", "levels of the glass in the DFT code, once with HSE06 and twice with dielectric-dependent PBE0, 6 runs (115 atoms): 359 to 813 s each on 16 vCPUs (AMD EPYC, Intel Xeon).", "melt and quench of the insulator on the channel with PET-MAD, 10 runs (290 atoms): 817 to 3,696 s each on 16 vCPUs (AMD EPYC, Intel Xeon).", "r²SCAN relaxation of the stack in the DFT code, 10 runs (386 atoms): 225 to 794 s each on 16 vCPUs (AMD EPYC, Intel Xeon)."]}